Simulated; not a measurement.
{"formula": "TiNb2Ir5", "space_group": "Pbam", "property": "electric field gradients and quadrupole couplings", "method": {"name": "r²SCAN", "program": "dft", "known_error": "These runs use's own PAW data, which differ from the ground state's."}, "notes": ["The gradients are for atoms at rest. Vzz is the tensor's principal value of largest size. A coupling is the size of eQVzz/h, for the isotope's tabulated quadrupole moment Q (Stone, IAEA, INDC(NDS)-0833, 2021). A site's number counts its element's sites in the structure's order.", "Spin–orbit coupling is left out, which can move the gradients at and beside Ir. In our tests it moved some heavy elements' by next to nothing, and Bi's in Bi₂Se₃ by over half."], "caution": "Some of these results are doubtful; see the notes after them.", "values": {"sites": {"Ti": {"Vzz_1e21_V_per_m2": 1.69, "asymmetry": 0.96, "isotope": "49Ti", "quadrupole_coupling_size_MHz": 10.1, "highest_NQR_line_MHz": 1.95}, "Nb": {"Vzz_1e21_V_per_m2": -1.65, "asymmetry": 0.63, "isotope": "93Nb", "quadrupole_coupling_size_MHz": 12.8, "highest_NQR_line_MHz": 2.06}, "Ir1": {"Vzz_1e21_V_per_m2": 5.21, "asymmetry": 0.05, "Vzz_axis": "towards a neighbouring Ir", "isotope": "191Ir", "quadrupole_coupling_size_MHz": 103, "highest_NQR_line_MHz": 51.4}, "Ir2": {"Vzz_1e21_V_per_m2": -6.35, "asymmetry": 0.42, "Vzz_axis": "at 48° to its shortest bond (to Nb)", "isotope": "191Ir", "quadrupole_coupling_size_MHz": 125, "highest_NQR_line_MHz": 64.5}, "Ir3": {"Vzz_1e21_V_per_m2": -1.94, "asymmetry": 0.0, "Vzz_axis": "at 73° to its shortest bond (to Nb)", "isotope": "191Ir", "quadrupole_coupling_size_MHz": 38.4, "highest_NQR_line_MHz": 19.2}}}, "structure": {"cell": {"a": 5.558, "b": 11.042, "c": 3.964}, "sites": [["Ti", "2a", 0, 0, 0], ["Nb", "4h", 0.2077, 0.3634, 0.5], ["Ir", "2c", 0, 0.5, 0], ["Ir", "4g", 0.0272, 0.7523, 0], ["Ir", "4h", 0.2268, 0.1177, 0.5]], "relaxed_in": "r²SCAN", "starting_structure": "a calculated one from the Alexandria database"}, "ground_state": {"method": "r²SCAN", "program": "dft", "energy_above_hull_meV_per_atom": 59, "magnetic_order": "none"}, "notes_on_the_results": {"notes": ["By Löwdin's projections in the DFT code, Ir1's d orbitals hold 7.92 electrons, and dxy + dx²−y² − (dxz + dyz)/2 − dz² is +0.03, with z along the axis of Vzz; Ir2's d orbitals hold 7.91 electrons, and dxy + dx²−y² − (dxz + dyz)/2 − dz² is −0.04, with z along the axis of Vzz; Ir3's d orbitals hold 7.93 electrons, and dxy + dx²−y² − (dxz + dyz)/2 − dz² is +0.04, with z along the axis of Vzz. These counts move charge from anions to cations, so they compare only between sites with like neighbours, and to about 0.03 electron. A positive imbalance makes Vzz more positive, but uneven p orbitals, which aren't counted, often outweigh it.", "The gradient at Ir1, Ir2 and Ir3 is less sure than the known error says.", "At Ti and Nb, a coarser mesh of k-points may change the gradient by up to a quarter, or by 0.04 × 10²¹ V/m² where it is small.", "Where the asymmetry is near 1, Vzz's sign and axis say little."]}, "run_times": {"this_property": ["r²SCAN single point with electric field gradients (16 atoms, 704 k-points): 1.8 min on 4 vCPUs (Intel Xeon).", "r²SCAN single point with electric field gradients on a coarser k-mesh as a check (16 atoms, 378 k-points): 92 s on 4 vCPUs (Intel Xeon).", "r²SCAN single point (16 atoms, 378 k-points): 42 s on 16 vCPUs (Intel Xeon).", "Together these used 24 vCPU-minutes."]}}